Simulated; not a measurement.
{"formula": "Pb2O3", "space_group": "P2_1/c", "property": "the gap in a hybrid whose share of exact exchange follows the crystal's screening", "method": {"name": "a dielectric-dependent hybrid, starting from the crystal as relaxed in r²SCAN", "program": "dft", "run_in": "DD-r²SCANH with spin–orbit coupling", "in_general": "DD-r²SCANH is r²SCAN with a share 1/ε∞ of exact exchange at every range. Elements beyond Ni bring spin–orbit coupling, except beside some lanthanides. Zero-point motion, narrowing wide gaps by up to 1 eV, is omitted. Allowing for both, over 39 solids (Riemelmoser et al., 2026, Nat. Commun. 17, 8323) its mean error was 0.1 eV for gaps under 4.5 eV and 0.4 above. HSE06 rivals it only below 2 eV. The DFT code gives the permittivity and the levels, and our own scripts find the band edges among them.", "caveats": ["This hybrid has no fitted number, but its authors chose r²SCAN as its base by agreement with measured band gaps, and this crystal may have been among those compared."]}, "notes": ["The DFT code calculated the crystal as relaxed in r²SCAN, with no atom moved, in the dielectric-dependent hybrid DD-r²SCANH, which here is r²SCAN with 15.3% exact exchange at every range."], "structure": {"cell": {"a": 7.601, "b": 5.673, "c": 7.879, "beta": 113.02}, "sites": [["Pb", "4e", 0.0871, 0.2457, 0.1165], ["Pb", "4e", 0.3876, 0.7423, 0.8499], ["O", "4e", 0.0629, 0.0697, 0.3584], ["O", "4e", 0.1907, 0.5899, 0.551], ["O", "4e", 0.3677, 0.1272, 0.7621]], "relaxed_in": "r²SCAN", "starting_structure": "a calculated one from the Materials Project"}, "values": {"band_gap_by_DD-r²SCANH_in_eV": 2.27, "excess_of_the_least_direct_gap_over_the_band_gap_by_DD-r²SCANH_in_eV": 0.16, "electronic_permittivity_by_r²SCAN": 6.52}, "notes_on_the_results": {"notes": ["That share is the inverse of the electronic permittivity, which by perturbation theory in r²SCAN is 6.52, the mean of the principal values 6.38, 6.46 and 6.72.", "Band gap in DD-r²SCANH, with spin–orbit coupling: 2.27 eV, indirect, from a point near k = (0, 0.21, 0) to the zone-boundary point k = (0.5, 0, 0). The least direct gap is 2.43 eV, at the zone-boundary point k = (0.5, 0, 0). Without the coupling the band gap is 2.29 eV. The change that the coupling makes was found on a coarser k-mesh. Here k is in the reciprocal axes of the conventional cell."]}, "run_times": {"this_calculation": ["r²SCAN DFPT permittivity and Born charges with their ground state (20 atoms, 60 k-points, further k-points of its own for the field's response): 32 s on 16 vCPUs (AMD EPYC).", "r²SCAN-based global hybrid single point with band energies, 2 runs (20 atoms): 61 s (18 k-points, bands at 7 k-points) and 4.9 min (75 k-points, bands at 8 k-points) on 16 vCPUs (AMD EPYC).", "r²SCAN+SOC single point with band energies (20 atoms, 24 k-points, with a search for the band edges over many further k-points): 42 s on 16 vCPUs (Intel Xeon).", "r²SCAN-based global hybrid+SOC single point with band energies (20 atoms, 18 k-points, bands at 3 k-points): 3.3 min on 32 vCPUs (AMD EPYC).", "Together these used 3.7 vCPU-hours."]}}